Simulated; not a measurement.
{"formula": "BaSc2Sn2O", "space_group": "P4/mmm", "property": "Bader charges", "method": {"name": "r²SCAN, with Bader's analysis of the density", "program": "our DFT code", "known_error": "In our tests on over 100 crystals, our DFT code's and VASP's mean charges of an element differed by 0.01 e in the median, and by about 0.3 e at most, in perchlorates, where our DFT code's match a calculation with all the electrons."}, "notes": ["A Bader charge is not an oxidation state: in a salt it's usually smaller, and in an alloy it also counts how the atoms share the space.", "Our own script averages the atoms' charges, and gives any maximum of the density on a bond between two like atoms of a non-metal or metalloid to those atoms.", "Electrons between the atoms, as in an electride, count as an atom's unless the density has a maximum there.", "The values leave out spin–orbit coupling."], "structure": {"cell": {"a": 4.589, "c": 6.738}, "sites": [["Ba", "1a", 0, 0, 0], ["Sc", "2e", 0, 0.5, 0.5], ["Sn", "2h", 0.5, 0.5, 0.2177], ["O", "1b", 0, 0, 0.5]], "relaxed_in": "r²SCAN", "starting_structure": "a calculated one from the Alexandria database"}, "values": {"mean_charges_e": {"Ba": 1.26, "Sc": 1.6, "Sn": -1.5, "O": -1.47}, "mean_basin_volumes_Å3": {"Ba": 26.9, "Sc": 11.9, "Sn": 37.6, "O": 15.9}}, "ground_state": {"method": "r²SCAN", "program": "our DFT code", "energy_above_hull_meV_per_atom": 91, "magnetic_order": "none"}, "run_times": {"this_property": ["Our DFT code, r²SCAN single point with Bader charges (6 atoms, 640 k-points): 18 s on 4 vCPUs (Intel Xeon)."]}}